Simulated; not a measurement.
{"formula": "BaPtAs2", "space_group": "P2/m", "property": "band gap", "method": {"name": "HSE06, without phonons or spin–orbit coupling, but for the values that name the coupling", "program": "dft", "known_error": "In our tests HSE06 closed several narrow gaps, of up to 0.3 eV, and an optical one of 0.75 eV. A zero can also be false where the real crystal has a lower symmetry."}, "structure": {"cell": {"a": 4.782, "b": 4.062, "c": 5.268, "beta": 102.31}, "sites": [["Ba", "1a", 0, 0, 0], ["Pt", "1g", 0.5, 0, 0.5], ["As", "2n", 0.2563, 0.5, 0.6291]], "relaxed_in": "r²SCAN+rVV10", "starting_structure": "a calculated one from the Alexandria database"}, "values": {"band_gap_eV": 0.0, "band_gap_with_spin_orbit_eV": 0.0}, "ground_state": {"method": "r²SCAN+rVV10", "program": "dft", "energy_above_hull_meV_per_atom": 22, "band_gap_eV": 0.0, "band_gap_with_spin_orbit_eV": 0.0, "magnetic_order": "none"}, "notes_on_the_results": {"notes": ["When HSE06 is made self-consistent with spin–orbit coupling, there is still no gap.", "The remaining notes are on the crystal's structure and ground state.", "Another structure of this formula, one from the Materials Project in space group Cmcm, lies 9 meV per atom below the crystal."]}, "run_times": {"this_property": ["HSE06 single point with band energies (4 atoms, 160 k-points, bands at 6 k-points): 20 s on 16 vCPUs (AMD EPYC).", "r²SCAN+SOC single point with band energies (4 atoms, 280 k-points, with a search for the band edges over many further k-points): 13 s on 16 vCPUs (AMD EPYC).", "HSE06+SOC single point with band energies (4 atoms, 160 k-points, bands at 3 k-points): 78 s on 16 vCPUs (AMD EPYC).", "r²SCAN single point (4 atoms, 90 k-points): 7 s on 4 vCPUs (AMD EPYC).", "r²SCAN single point (4 atoms, 2,016 k-points): 20 s on 16 vCPUs (AMD EPYC).", "r²SCAN single point with band energies (4 atoms, 448 k-points, bands at 591 k-points): 10 s on 16 vCPUs (AMD EPYC).", "Together these used 38 vCPU-minutes."]}}